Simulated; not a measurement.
{"material": "amorphous TiO₂", "defect": "Pb in place of Ti", "method": "These results are calculated by density functional theory, in the hybrid HSE06 unless a key names another functional. The film is modelled by 6 periodic cells, with no surface, which were chosen from 8 for a low energy and a wide gap. First the learned potential PET-MAD-S 1.6 quenched them from the melt at about 50 K/ps, with springs to keep hot anions from pairing. r²SCAN then aged each by keeping whichever of over 100 local disturbances lowered it, and r²SCAN+rVV10 relaxed it to zero stress. Plain r²SCAN then relaxed its atoms once more. Each site is a random Ti atom of a cell. The film only relaxes about the defect, and isn't melted or annealed with it, so an impurity that was there during growth may be bonded otherwise. Our plane-wave PAW DFT code relaxed each charge at fixed volume and spin, first in r²SCAN (500 eV) from distorted starts and from the neighbouring charges' structures, and then in HSE06 (450 eV) from the best of those, at Γ. Spin–orbit coupling and zero-point motion are left out. Charged cells have Kumagai and Oba's correction, and vertical levels that of Gake et al., both in our own code, with the film's dielectric constants from perturbation theory in r²SCAN, at Γ in one to three of its cells.", "known_error": "In our tests, mostly on vacancies, H and main-group guests in oxides and nitrides, a site's thermodynamic level in HSE06 moved by 0.05 eV in VASP at the same structures (root mean square), by 0.2 in a cell four times as large, and by 0.2 with 60% more starts, which moved a mean of six sites by 0.1. Most hardly moved, and a few by 1 eV or more. Those starts moved HSE06's vertical levels by 0.4 eV, and formation energies in both HSE06 and r²SCAN by 0.2, apart from two sites in Si₃N₄. Where we compared them, HSE06's gaps of such cells lay from about 1.5 eV under measured ones (SiO₂ and AlN) to about 1 over (Nb₂O₅), so whether a level near an edge is in a real film's gap isn't settled.", "check_against_measurements": "In HSE06, eleven vertical levels in amorphous oxides were 0.9 eV from measured absorption, photoemission and detrapping energies (root mean square), which misses our bar of 0.6, though an absorption also has the attraction that these leave out. The error in a change was 1.2 eV, against 2.1 for predicting none. HSE06's thermodynamic levels in two silicate glasses failed against redox potentials in melts: under 80% of pairs were in order, and changes were worse than predicting none. A melt compensates each charge and these cells don't, and the errors follow the defect's charge, by about 1 eV for each unit.", "definitions": "A level is the Fermi level at which two relaxed charges are equal in energy, whatever barrier lies between them. A vertical level keeps the atoms of its first charge, and has no attraction between electron and hole. Each method's edges are its own highest filled and lowest empty levels of the same cell with nothing added. They can be tail states, and they and the film's own traps can lie on the miscoordinated atoms that a fast quench leaves. U is the level at which a charge gains an electron less that at which it loses one. It is given only at sites where every carrier is on or beside the defect, and the spin on the Pb changes in both steps with no bond between anions made or broken, so its mean needn't be the difference of the mean levels. A carrier counts as spread if under about half of it lies in a sphere of 15 atoms' volume. So small a cell can't hold a shallow, hydrogen-like state. A state with no unpaired electron is spin-restricted. Each method has its own state of each charge, which is the lowest that it found, except that one with a spread carrier has to be 0.7 eV lower to count, and one with a carrier trapped elsewhere 0.5 eV. Charges that weren't tried can be lower, as the film itself can trap further carriers. A bond is any contact within 0.45 Å of the covalent radii's sum that no third atom bridges at over 80°. Formation energies have the Fermi level at the method's own valence edge, and exchange atoms with fcc Pb and ω-Ti. They leave out what the glass itself gained, where undoing the defect shows a gain. If the Pb held all the change, its formal valence would be the charge plus 4. An atom's spin or share is that in its Voronoi cell.", "charges_tried": ["+1", "0", "−1", "−2"], "site": "4 of 6", "place_angstrom": [7.24, 4.03, 9.18], "bonds_of_the_Ti_that_was_there_in_r2scan": "O at 1.85, O at 1.87, O at 1.91, O at 1.93, O at 1.96 Å", "the_host_cells_atoms_by_number_of_bonds_in_r2scan": {"O": {"2": 16, "3": 46, "4": 10}, "Ti": {"4": 2, "5": 7, "6": 22, "7": 5}}, "structure_before_relaxing_made_from_the_r2scan_host": {"lattice_angstrom": [[10.589, 0.21, 0.247], [0.209, 10.843, 0.093], [0.248, 0.098, 10.787]], "positions_angstrom": {"O1": [4.36, 4.48, 0.69], "O2": [4.4, 3.55, 3.91], "O3": [6.6, 5.68, 9.8], "O4": [8.26, 1.69, 6.59], "O5": [0.23, 1.23, 9.55], "O6": [7.53, 3.65, 0.26], "O7": [5.27, 7.75, 9.95], "O8": [6.3, 8.4, 4.4], "O9": [2.71, 1.0, 9.96], "O10": [9.65, 1.86, 1.42], "O11": [5.15, 6.38, 3.42], "O12": [9.17, 4.1, 5.79], "O13": [9.73, 1.47, 4.36], "O14": [2.16, 7.64, 7.29], "O15": [6.7, 1.44, 4.33], "O16": [5.92, 8.26, 1.43], "O17": [1.65, 4.91, 0.65], "O18": [1.21, 3.0, 5.16], "O19": [9.97, 8.36, 7.82], "O20": [5.02, 11.01, 8.32], "O21": [1.53, 2.36, 2.55], "O22": [9.52, 4.67, 0.93], "O23": [6.15, 6.33, 6.13], "O24": [5.36, 10.74, 5.59], "O25": [3.48, 8.51, 4.7], "O26": [8.58, 3.46, 3.26], "O27": [1.55, 10.95, 1.4], "O28": [8.72, 2.81, 9.04], "O29": [8.7, 8.13, 2.75], "O30": [2.65, 4.91, 3.05], "O31": [4.94, 8.17, 7.07], "O32": [1.84, 6.01, 9.26], "O33": [10.25, 10.26, 3.14], "O34": [4.23, 5.68, 8.46], "O35": [10.91, 2.48, 7.53], "O36": [5.1, 2.55, 6.89], "O37": [10.17, 9.68, 0.49], "O38": [9.34, 7.13, 9.93], "O39": [0.26, 6.91, 0.8], "O40": [6.67, 3.71, 5.25], "O41": [6.74, 1.2, 0.63], "O42": [2.88, 9.31, 10.65], "O43": [2.73, 1.71, 7.47], "O44": [11.11, 8.79, 5.41], "O45": [5.82, 2.89, 9.52], "O46": [7.45, 5.16, 7.65], "O47": [3.3, 1.69, 4.91], "O48": [8.9, 10.67, 8.82], "O49": [8.42, 9.99, 5.31], "O50": [7.3, 6.3, 1.31], "O51": [4.2, 1.84, 1.37], "O52": [4.95, 10.31, 0.23], "O53": [2.67, 10.22, 6.71], "O54": [0.58, 3.67, 9.79], "O55": [10.02, 5.3, 8.28], "O56": [1.89, 4.13, 7.5], "O57": [6.98, 10.3, 2.7], "O58": [10.8, 6.26, 3.55], "O59": [3.26, 3.32, 9.47], "O60": [7.68, 5.84, 3.73], "O61": [0.97, 5.72, 5.89], "O62": [1.43, 8.18, 2.59], "O63": [10.82, 11.07, 6.74], "O64": [1.62, 10.93, 4.31], "O65": [6.15, 3.85, 2.23], "O66": [8.93, 6.74, 6.02], "O67": [0.88, 9.55, 8.85], "O68": [3.35, 6.85, 1.35], "O69": [7.35, 7.69, 8.48], "O70": [3.64, 5.91, 5.79], "O71": [7.95, 9.17, 10.67], "O72": [3.68, 9.83, 2.31], "Ti73": [6.67, 10.25, 0.93], "Ti74": [4.72, 7.19, 5.14], "Ti75": [4.5, 4.93, 2.55], "Ti76": [3.33, 4.97, 10.17], "Ti77": [9.33, 1.34, 7.91], "Ti78": [10.54, 7.0, 5.12], "Ti79": [0.19, 1.1, 2.45], "Ti80": [3.29, 0.39, 0.86], "Ti81": [7.06, 7.41, 10.6], "Ti82": [7.59, 5.26, 5.56], "Ti83": [10.26, 8.7, 2.05], "Ti84": [9.67, 3.01, 10.75], "Ti85": [5.87, 6.61, 8.03], "Ti86": [2.47, 3.14, 3.86], "Ti87": [4.48, 9.92, 6.96], "Ti88": [1.69, 1.22, 5.97], "Ti89": [2.62, 5.83, 7.33], "Ti90": [1.63, 6.22, 1.99], "Ti91": [8.24, 2.57, 4.84], "Ti92": [4.11, 8.37, 0.59], "Ti93": [1.15, 9.03, 7.07], "Ti94": [2.43, 9.41, 3.56], "Ti95": [5.74, 2.72, 0.76], "Ti96": [8.95, 6.79, 8.0], "Ti97": [1.48, 10.5, 10.35], "Ti98": [6.82, 10.24, 4.49], "Ti99": [10.8, 4.31, 6.84], "Ti100": [9.6, 9.2, 9.55], "Ti101": [10.9, 5.87, 10.48], "Ti102": [1.59, 2.42, 8.87], "Ti103": [5.2, 2.29, 5.07], "Ti104": [4.44, 1.93, 8.4], "Ti105": [7.01, 7.44, 2.92], "Ti106": [10.11, 10.49, 5.02], "Ti107": [7.96, 4.62, 2.05], "Pb108": [7.24, 4.03, 9.18]}}, "gap_in_hse06_ev": 4.23, "gap_in_r2scan_ev": 2.96, "levels": [{"charges": "+1/0", "above_valence_edge_in_hse06_ev": 1.28, "below_conduction_edge_in_hse06_ev": 2.96, "above_valence_edge_in_r2scan_ev": 0.89}, {"charges": "0/−1", "above_valence_edge_in_hse06_ev": 2.77, "below_conduction_edge_in_hse06_ev": 1.47, "above_valence_edge_in_r2scan_ev": 1.84}, {"charges": "−1/−2", "above_valence_edge_in_hse06_ev": 1.48, "below_conduction_edge_in_hse06_ev": 2.76, "above_valence_edge_in_r2scan_ev": 0.86}, {"charges": "0/−2", "above_valence_edge_in_hse06_ev": 2.12, "below_conduction_edge_in_hse06_ev": 2.11, "above_valence_edge_in_r2scan_ev": 1.35}], "vertical_levels": [{"from_charge": "+1", "to_charge": "0", "above_valence_edge_in_hse06_ev": 2.23, "below_conduction_edge_in_hse06_ev": 2.0}, {"from_charge": "0", "to_charge": "+1", "above_valence_edge_in_hse06_ev": 0.53, "below_conduction_edge_in_hse06_ev": 3.71}, {"from_charge": "−1", "to_charge": "0", "above_valence_edge_in_hse06_ev": 1.0, "below_conduction_edge_in_hse06_ev": 3.24}, {"from_charge": "−1", "to_charge": "−2", "above_valence_edge_in_hse06_ev": 2.55, "below_conduction_edge_in_hse06_ev": 1.68}, {"from_charge": "−2", "to_charge": "−1", "above_valence_edge_in_hse06_ev": 0.62, "below_conduction_edge_in_hse06_ev": 3.61}], "states_in_hse06": [{"charge": "+1", "unpaired_electrons": 1, "carriers": "on or beside the defect", "lowest_of_the_charges_tried_at_fermi_levels": "below 1.28 eV", "formation_energy_in_r2scan_ev": 6.08, "correction_included_in_hse06_ev": 0.06, "bonds_of_the_added_Pb": "O at 2.19, O at 2.31, O at 2.33, O at 2.40, O at 2.42 Å", "new_bonds_between_anions": ["O46–O55 at 1.41 Å"], "atoms_with_most_spin": [{"atom": "Pb108", "spin": 0.27}, {"atom": "O28", "spin": 0.14, "from_the_added_atom_angstrom": 2.2, "bonds": "Ti at 1.91, Ti at 1.94, Pb at 2.19 Å"}, {"atom": "O36", "spin": 0.13, "from_the_added_atom_angstrom": 2.4, "bonds": "Ti at 1.91, Ti at 1.93, Pb at 2.40 Å"}, {"atom": "O3", "spin": 0.12, "from_the_added_atom_angstrom": 2.3, "bonds": "Ti at 1.87, Ti at 2.06, Pb at 2.31 Å"}], "other_minima": [{"uncorrected_energy_over_this_in_hse06_ev": -0.32, "unpaired_electrons": 1, "carriers": "some trapped elsewhere in the film"}], "unpaired_electrons_tried_in_either_method": [1], "starts": {"HSE06": 3, "r²SCAN": 20}, "largest_force_ev_per_angstrom": 0.021, "relaxed_positions_of_atoms_that_moved_over_0.15_angstrom": {"O1": [4.27, 4.86, 0.34], "O2": [4.63, 3.41, 4.37], "O3": [6.59, 5.7, 9.41], "O5": [0.5, 1.27, 9.26], "O6": [7.43, 3.44, 0.45], "O8": [6.47, 8.29, 4.64], "O9": [2.93, 0.93, 10.29], "O10": [9.87, 1.99, 1.36], "O11": [5.22, 6.53, 3.44], "O12": [9.35, 4.14, 5.33], "O18": [1.56, 2.95, 4.82], "O19": [9.93, 8.54, 7.71], "O20": [4.76, 10.77, 8.48], "O21": [1.9, 1.87, 2.37], "O22": [9.36, 4.76, 0.95], "O23": [6.26, 6.11, 6.39], "O24": [5.54, 10.68, 5.83], "O25": [3.62, 8.49, 4.78], "O26": [8.22, 3.32, 3.12], "O27": [1.4, 10.74, 1.3], "O28": [8.74, 2.61, 9.15], "O29": [8.87, 7.96, 2.79], "O30": [2.94, 4.66, 2.85], "O32": [1.7, 6.02, 9.17], "O34": [4.07, 5.72, 8.39], "O35": [10.89, 2.59, 7.15], "O36": [5.19, 2.39, 7.31], "O38": [9.52, 7.06, 9.72], "O40": [6.88, 3.65, 5.53], "O41": [6.78, 1.02, 1.08], "O42": [2.84, 9.17, 10.53], "O45": [5.46, 2.38, 9.99], "O46": [8.35, 5.11, 7.44], "O47": [3.48, 1.44, 4.96], "O51": [4.26, 1.9, 1.98], "O52": [4.85, 10.35, 0.6], "O54": [0.26, 3.86, 9.58], "O55": [9.73, 5.17, 7.67], "O56": [1.74, 4.25, 7.28], "O57": [7.07, 9.85, 2.84], "O58": [10.9, 5.81, 3.52], "O59": [3.0, 3.29, 9.37], "O61": [0.98, 5.91, 5.72], "O62": [1.19, 7.89, 2.95], "O65": [5.85, 4.1, 2.14], "O66": [9.02, 6.88, 5.76], "O68": [3.3, 6.93, 1.56], "O72": [3.36, 9.71, 2.37], "Ti73": [6.6, 10.1, 1.06], "Ti75": [4.45, 5.35, 2.16], "Ti76": [3.16, 4.97, 10.01], "Ti78": [10.59, 7.08, 4.79], "Ti80": [3.09, 0.56, 1.28], "Ti82": [7.73, 5.31, 5.43], "Ti84": [9.52, 3.18, 10.83], "Ti85": [5.69, 6.7, 8.11], "Ti86": [3.07, 2.78, 3.64], "Ti89": [2.54, 5.94, 7.19], "Ti90": [1.57, 6.05, 2.03], "Ti92": [3.97, 8.49, 0.65], "Ti94": [2.33, 9.21, 3.8], "Ti95": [5.79, 2.5, 0.96], "Ti96": [8.97, 7.01, 7.83], "Ti98": [6.91, 10.18, 4.64], "Ti99": [11.03, 4.25, 6.1], "Ti102": [1.36, 2.77, 8.52], "Ti103": [5.3, 2.14, 5.42], "Ti104": [4.17, 1.64, 8.76], "Ti105": [6.95, 7.62, 2.94], "Ti107": [7.74, 4.65, 1.99], "Pb108": [6.86, 3.57, 8.56]}}, {"charge": "0", "unpaired_electrons": 0, "lowest_of_the_charges_tried_at_fermi_levels": "above 1.28 eV and below 2.12 eV", "formation_energy_in_r2scan_ev": 6.96, "bonds_of_the_added_Pb": "O at 2.30, O at 2.45, O at 2.50, O at 2.52 Å", "new_bonds_between_anions": ["O46–O55 at 1.42 Å"], "other_minima": [{"uncorrected_energy_over_this_in_hse06_ev": 0.61, "unpaired_electrons": 0}], "unpaired_electrons_tried_in_either_method": [0], "starts": {"HSE06": 3, "r²SCAN": 15}, "largest_force_ev_per_angstrom": 0.029, "relaxed_positions_of_atoms_that_moved_over_0.15_angstrom": {"O1": [4.3, 4.81, 0.34], "O2": [4.62, 3.36, 4.39], "O3": [6.64, 5.86, 9.49], "O4": [8.33, 1.82, 6.67], "O5": [0.54, 1.24, 9.25], "O6": [7.42, 3.45, 0.47], "O8": [6.5, 8.28, 4.65], "O9": [2.92, 0.91, 10.3], "O10": [9.86, 1.98, 1.36], "O11": [5.23, 6.52, 3.45], "O12": [9.39, 4.16, 5.33], "O15": [6.75, 1.32, 4.45], "O18": [1.58, 2.95, 4.83], "O19": [9.96, 8.58, 7.69], "O20": [4.73, 10.69, 8.49], "O21": [1.88, 1.88, 2.37], "O22": [9.35, 4.79, 0.94], "O23": [6.32, 6.13, 6.43], "O24": [5.53, 10.65, 5.8], "O25": [3.64, 8.46, 4.78], "O26": [8.24, 3.33, 3.14], "O27": [1.39, 10.73, 1.32], "O28": [8.8, 2.56, 9.21], "O29": [8.89, 7.97, 2.75], "O30": [2.97, 4.66, 2.86], "O35": [10.88, 2.62, 7.16], "O36": [5.08, 2.23, 7.22], "O38": [9.55, 7.1, 9.71], "O40": [6.92, 3.7, 5.53], "O41": [6.75, 1.04, 1.1], "O42": [2.83, 9.16, 10.56], "O43": [2.59, 1.62, 7.5], "O45": [5.41, 2.28, 9.99], "O46": [8.44, 5.18, 7.45], "O47": [3.46, 1.37, 4.9], "O49": [8.53, 10.01, 5.42], "O50": [7.15, 6.34, 1.29], "O51": [4.24, 1.92, 1.98], "O52": [4.85, 10.36, 0.62], "O54": [0.29, 3.86, 9.6], "O55": [9.84, 5.25, 7.65], "O56": [1.78, 4.26, 7.28], "O57": [7.1, 9.86, 2.86], "O58": [10.92, 5.82, 3.49], "O59": [3.02, 3.27, 9.35], "O61": [1.06, 5.91, 5.67], "O62": [1.22, 7.91, 2.95], "O65": [5.85, 4.09, 2.17], "O66": [9.09, 6.92, 5.73], "O68": [3.33, 6.92, 1.54], "O69": [7.44, 7.82, 8.37], "O72": [3.36, 9.72, 2.4], "Ti73": [6.6, 10.11, 1.08], "Ti74": [4.89, 7.13, 5.2], "Ti75": [4.48, 5.35, 2.16], "Ti76": [3.19, 4.95, 10.0], "Ti78": [10.65, 7.09, 4.78], "Ti80": [3.08, 0.57, 1.29], "Ti82": [7.79, 5.33, 5.45], "Ti84": [9.51, 3.18, 10.84], "Ti85": [5.75, 6.73, 8.16], "Ti86": [3.08, 2.78, 3.63], "Ti89": [2.59, 5.94, 7.21], "Ti90": [1.59, 6.06, 2.0], "Ti92": [3.98, 8.51, 0.65], "Ti94": [2.35, 9.22, 3.82], "Ti95": [5.77, 2.52, 0.92], "Ti96": [8.98, 7.05, 7.8], "Ti98": [6.94, 10.17, 4.66], "Ti99": [11.06, 4.28, 6.11], "Ti102": [1.37, 2.77, 8.52], "Ti103": [5.22, 2.0, 5.4], "Ti104": [4.18, 1.6, 8.77], "Ti105": [6.98, 7.61, 2.94], "Ti107": [7.75, 4.65, 2.0], "Pb108": [6.89, 3.51, 8.37]}}, {"charge": "−1", "unpaired_electrons": 1, "carriers": "on or beside the defect", "formation_energy_in_r2scan_ev": 8.81, "correction_included_in_hse06_ev": -0.08, "bonds_of_the_added_Pb": "O at 2.20, O at 2.26, O at 2.31, O at 2.33, O at 2.33 Å", "atoms_with_most_spin": [{"atom": "Pb108", "spin": 0.3}, {"atom": "O46", "spin": 0.15, "from_the_added_atom_angstrom": 2.3, "bonds": "Ti at 2.00, Ti at 2.05, Ti at 2.06, Pb at 2.26 Å"}, {"atom": "O36", "spin": 0.12, "from_the_added_atom_angstrom": 2.3, "bonds": "Ti at 1.88, Ti at 1.99, Pb at 2.31 Å"}, {"atom": "O28", "spin": 0.11, "from_the_added_atom_angstrom": 2.2, "bonds": "Ti at 1.89, Ti at 1.91, Pb at 2.20 Å"}], "unpaired_electrons_tried_in_either_method": [1], "starts": {"HSE06": 2, "r²SCAN": 20}, "largest_force_ev_per_angstrom": 0.016, "relaxed_positions_of_atoms_that_moved_over_0.15_angstrom": {"O1": [4.26, 4.74, 0.66], "O2": [4.48, 3.57, 4.06], "O3": [6.48, 5.79, 9.65], "O4": [8.28, 1.85, 6.81], "O5": [0.45, 1.32, 9.42], "O6": [7.6, 3.45, 0.46], "O7": [5.12, 7.83, 10.11], "O9": [2.97, 0.93, 10.19], "O10": [9.9, 2.03, 1.49], "O12": [9.22, 4.11, 5.63], "O15": [6.64, 1.43, 4.53], "O18": [1.29, 2.95, 4.95], "O20": [4.86, 10.74, 8.39], "O21": [1.97, 1.93, 2.47], "O24": [5.37, 10.54, 5.69], "O26": [8.37, 3.39, 3.26], "O27": [1.43, 10.87, 1.31], "O28": [8.81, 2.63, 9.19], "O30": [2.69, 4.7, 2.97], "O35": [10.93, 2.59, 7.35], "O36": [5.13, 2.38, 7.16], "O38": [9.54, 7.06, 9.79], "O40": [6.74, 3.7, 5.5], "O41": [6.89, 1.0, 0.68], "O42": [2.79, 9.2, 10.6], "O43": [2.66, 1.61, 7.6], "O45": [5.6, 2.44, 9.74], "O46": [7.63, 5.41, 7.53], "O47": [3.4, 1.67, 5.08], "O51": [4.4, 1.85, 1.61], "O52": [4.86, 10.32, 0.56], "O54": [0.39, 3.86, 9.64], "O55": [10.12, 5.37, 7.86], "O56": [1.93, 4.2, 7.33], "O58": [10.73, 5.92, 3.45], "O59": [3.11, 3.34, 9.47], "O61": [1.06, 5.82, 5.62], "O62": [1.16, 7.92, 3.0], "O66": [9.05, 6.81, 5.81], "O68": [3.17, 7.02, 1.58], "O72": [3.37, 9.79, 2.43], "Ti73": [6.62, 10.11, 1.02], "Ti77": [9.49, 1.32, 8.01], "Ti78": [10.63, 7.04, 4.82], "Ti80": [3.21, 0.57, 1.2], "Ti81": [6.84, 7.33, 10.52], "Ti82": [7.73, 5.39, 5.47], "Ti86": [2.66, 2.97, 3.81], "Ti87": [4.38, 9.75, 6.94], "Ti90": [1.6, 6.08, 2.04], "Ti92": [3.96, 8.45, 0.75], "Ti94": [2.29, 9.28, 3.79], "Ti95": [5.93, 2.49, 0.73], "Ti99": [10.88, 4.41, 6.51], "Ti102": [1.49, 2.73, 8.67], "Ti103": [5.25, 2.37, 5.28], "Ti104": [4.23, 1.57, 8.73], "Pb108": [7.02, 3.32, 8.11]}}, {"charge": "−2", "unpaired_electrons": 0, "carriers": "on or beside the defect", "lowest_of_the_charges_tried_at_fermi_levels": "above 2.12 eV", "formation_energy_in_r2scan_ev": 9.66, "correction_included_in_hse06_ev": -0.1, "bonds_of_the_added_Pb": "O at 2.29, O at 2.40, O at 2.43, O at 2.50 Å", "unpaired_electrons_tried_in_either_method": [0, 2], "starts": {"HSE06": 2, "r²SCAN": 19}, "largest_force_ev_per_angstrom": 0.02, "relaxed_positions_of_atoms_that_moved_over_0.15_angstrom": {"O1": [4.27, 4.72, 0.65], "O2": [4.47, 3.58, 4.08], "O3": [6.53, 5.82, 9.62], "O4": [8.3, 1.81, 6.74], "O5": [0.53, 1.33, 9.48], "O6": [7.59, 3.44, 0.45], "O7": [5.14, 7.84, 10.12], "O9": [2.99, 0.91, 10.24], "O10": [9.91, 2.02, 1.49], "O12": [9.23, 4.12, 5.63], "O15": [6.64, 1.43, 4.54], "O18": [1.29, 2.94, 4.94], "O19": [9.89, 8.53, 7.74], "O20": [4.85, 10.69, 8.4], "O21": [1.97, 1.93, 2.45], "O23": [6.15, 6.23, 6.01], "O24": [5.38, 10.52, 5.69], "O26": [8.37, 3.39, 3.25], "O27": [1.44, 10.83, 1.34], "O28": [8.87, 2.57, 9.21], "O30": [2.69, 4.69, 2.95], "O35": [10.92, 2.61, 7.35], "O36": [5.06, 2.31, 7.15], "O38": [9.56, 7.08, 9.77], "O40": [6.74, 3.71, 5.51], "O41": [6.93, 0.98, 0.72], "O42": [2.8, 9.18, 10.6], "O43": [2.61, 1.56, 7.61], "O45": [5.5, 2.32, 9.86], "O46": [7.72, 5.58, 7.47], "O47": [3.4, 1.66, 5.07], "O51": [4.42, 1.81, 1.72], "O52": [4.88, 10.31, 0.57], "O54": [0.37, 3.87, 9.61], "O55": [10.19, 5.43, 7.83], "O56": [1.96, 4.2, 7.3], "O58": [10.73, 5.91, 3.41], "O59": [3.11, 3.33, 9.45], "O61": [1.08, 5.81, 5.56], "O62": [1.17, 7.92, 2.97], "O66": [9.08, 6.85, 5.74], "O68": [3.18, 6.99, 1.57], "O72": [3.38, 9.76, 2.42], "Ti73": [6.63, 10.1, 1.04], "Ti78": [10.66, 7.05, 4.78], "Ti80": [3.21, 0.55, 1.22], "Ti81": [6.86, 7.35, 10.53], "Ti82": [7.76, 5.41, 5.49], "Ti85": [6.07, 6.64, 7.95], "Ti86": [2.68, 2.95, 3.8], "Ti87": [4.39, 9.74, 6.94], "Ti90": [1.6, 6.06, 2.01], "Ti92": [3.96, 8.45, 0.75], "Ti94": [2.28, 9.28, 3.79], "Ti95": [5.92, 2.44, 0.79], "Ti96": [9.07, 6.84, 7.9], "Ti99": [10.91, 4.43, 6.5], "Ti102": [1.48, 2.72, 8.66], "Ti103": [5.27, 2.4, 5.31], "Ti104": [4.25, 1.56, 8.7], "Pb108": [6.97, 3.45, 8.28]}}]}